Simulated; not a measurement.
{"formula": "Ca2VPt4Ge3", "space_group": "P-4m2", "property": "electric field gradients and quadrupole couplings", "method": {"name": "r²SCAN", "program": "dft", "known_error": "These runs use the DFT code's usual PAW data, as the ground state did."}, "notes": ["The gradients are for atoms at rest. Vzz is the tensor's principal value of largest size. A coupling is the size of eQVzz/h, for the isotope's tabulated quadrupole moment Q (Stone, IAEA, INDC(NDS)-0833, 2021). A site's number counts its element's sites in the structure's order.", "Spin–orbit coupling is left out, which can move the gradients at and beside Pt. In our tests it moved some heavy elements' by next to nothing, and Bi's in Bi₂Se₃ by over half.", "The remaining notes are on the crystal's structure and ground state.", "r²SCAN can give a metal moments that are too large, or that the real one lacks, and can choose the wrong order."], "caution": "Some of these results are doubtful; see the notes after them.", "values": {"sites": {"Ca": {"Vzz_1e21_V_per_m2": 1.0, "asymmetry": 0.94, "isotope": "43Ca", "quadrupole_coupling_size_MHz": 0.982, "highest_NQR_line_MHz": 0.19}, "V": {"Vzz_1e21_V_per_m2": 1.56, "asymmetry": 0.93, "isotope": "51V", "quadrupole_coupling_size_MHz": 1.96, "highest_NQR_line_MHz": 0.381}, "Pt1": {"Vzz_1e21_V_per_m2": -3.53, "asymmetry": 0.1, "Vzz_axis": "along c"}, "Pt2": {"Vzz_1e21_V_per_m2": -4.66, "asymmetry": 0.25, "Vzz_axis": "along c"}, "Pt3": {"Vzz_1e21_V_per_m2": 30.5, "asymmetry": 0.06, "Vzz_axis": "at right angles to c"}, "Ge1": {"Vzz_1e21_V_per_m2": 2.8, "asymmetry": 0.08, "isotope": "73Ge", "quadrupole_coupling_size_MHz": 13.3, "highest_NQR_line_MHz": 2.21}, "Ge2": {"Vzz_1e21_V_per_m2": -6.5, "asymmetry": 0.15, "isotope": "73Ge", "quadrupole_coupling_size_MHz": 30.8, "highest_NQR_line_MHz": 5.13}}}, "structure": {"cell": {"a": 4.119, "c": 10.834}, "sites": [["Ca", "2g", 0, 0.5, 0.254], ["V", "1a", 0, 0, 0], ["Pt", "1c", 0.5, 0.5, 0.5], ["Pt", "1d", 0, 0, 0.5], ["Pt", "2g", 0, 0.5, 0.8627], ["Ge", "1b", 0.5, 0.5, 0], ["Ge", "2g", 0, 0.5, 0.6383]], "relaxed_in": "r²SCAN", "starting_structure": "a calculated one from the Alexandria database"}, "ground_state": {"method": "r²SCAN", "program": "dft", "energy_above_hull_meV_per_atom": 45, "magnetic_order": "antiferromagnetic"}, "notes_on_the_results": {"notes": ["At Pt1, a coarser mesh of k-points changes the gradient by 7%.", "At Pt2, a coarser mesh of k-points changes the gradient by 7%.", "By Löwdin's projections in the DFT code, Pt1's d orbitals hold 8.98 electrons, and dxy + dx²−y² − (dxz + dyz)/2 − dz² is −0.05, with z along the axis of Vzz; Pt2's d orbitals hold 8.98 electrons, and dxy + dx²−y² − (dxz + dyz)/2 − dz² is −0.05, with z along the axis of Vzz; Pt3's d orbitals hold 8.98 electrons, and dxy + dx²−y² − (dxz + dyz)/2 − dz² is −0.01, with z along the axis of Vzz. These counts move charge from anions to cations, so they compare only between sites with like neighbours, and to about 0.03 electron. A positive imbalance makes Vzz more positive, but uneven p orbitals, which aren't counted, often outweigh it.", "The gradient at Pt1, Pt2 and Pt3 is what is left of large parts that cancel.", "At Ca, V, Ge1 and Ge2, a coarser mesh of k-points may change the gradient by up to a quarter, or by 0.04 × 10²¹ V/m² where it is small.", "We haven't compared a gradient at Pt1, Pt2 and Pt3 with measurement, so the known error doesn't cover it.", "The gradients are those of the magnetic state, whose order, uneven filling of the orbitals or slight distortion can give a site a gradient or an asymmetry that the structure's symmetry forbids. Where it makes a site's atoms differ, the largest is given. Vzz runs from −3.53 to −2.52 at Pt1, from +19.9 to +30.5 at Pt3, from −0.93 to +1.00 at Ca, from +2.22 to +2.80 at Ge1 and from −6.50 to −6.20 at Ge2. An NQR line leaves out the hyperfine field of that order, which would split it.", "Where the asymmetry is near 1, Vzz's sign and axis say little.", "The remaining notes are on the crystal's structure and ground state.", "A non-collinear magnetic order, of which none was calculated, is likely to be lower.", "In its magnetic order, a distortion strains the crystal by up to 0.3%, which is averaged out in the structure that is given."]}, "run_times": {"this_property": ["r²SCAN single point with electric field gradients (40 atoms, 160 k-points, spin-polarised): 4.6 min on 16 vCPUs (Intel Xeon).", "r²SCAN single point with electric field gradients on a coarser k-mesh as a check (40 atoms, 72 k-points, spin-polarised): 3.1 min on 16 vCPUs (Intel Xeon).", "r²SCAN single point (40 atoms, 180 k-points, spin-polarised): 16 min on 16 vCPUs (AMD EPYC).", "Together these used 6.2 vCPU-hours."]}}